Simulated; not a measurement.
{"material": "amorphous Si₆₀B₂₇N₁₃ at 2.103 g/cm³", "nominal_atomic_percent": {"B": 27.0, "N": 13.0, "Si": 60.0}, "how_its_cells_were_made": "Learned potentials (NEPs) cooled 6 melts of about 100 atoms (starting temperature 2500 to 3500 K) at 5.6 to 31 K/ps, at the stated density. Of several coolings of each, the amorphous one of lowest energy was annealed by the learned potential PET-MAD. The amorphous ones were 6 from NEP89. VASP, in r²SCAN+rVV10 without spin, then relaxed each glass's atoms at 0 K. Springs hindered gas molecules from forming while it was hot. The density is an input. So fast a quench leaves far more dangling bonds than a real film has, and the composition may really crystallise or unmix.", "cell": "Number 2 of 6. One cell's values scatter about the glass's.", "atoms_in_the_cell": {"B": 27, "N": 13, "Si": 60}, "structure": {"method": "A learned potential's quench, last relaxed in r²SCAN+rVV10 by our DFT code.", "cubic_cell_side_angstrom": 11.946, "positions_angstrom": {"B": [[6.38, 0.23, 6.99], [7.41, 2.88, 7.44], [8.46, 7.55, 9.0], [7.68, 2.85, 9.3], [9.18, 10.71, 9.28], [1.32, 4.53, 1.52], [7.44, 10.44, 9.54], [9.73, 2.16, 11.45], [7.01, 3.55, 0.21], [8.38, 1.06, 11.45], [0.86, 6.94, 0.76], [8.39, 9.32, 8.62], [5.66, 7.3, 11.92], [2.3, 8.54, 2.03], [6.45, 3.01, 10.6], [8.96, 1.77, 9.89], [8.41, 2.41, 0.78], [4.28, 8.46, 3.26], [7.16, 1.47, 10.17], [9.34, 3.51, 9.89], [5.93, 8.35, 10.61], [7.18, 8.67, 9.55], [2.48, 9.96, 2.83], [7.81, 6.3, 8.13], [3.62, 3.6, 2.23], [3.04, 1.7, 3.79], [6.82, 1.81, 11.88]], "N": [[1.3, 8.28, 1.05], [0.16, 3.95, 2.13], [3.33, 7.61, 2.51], [3.32, 0.46, 4.53], [4.32, 4.8, 1.82], [1.58, 1.77, 3.63], [4.29, 6.99, 0.11], [1.75, 5.84, 1.12], [0.32, 1.04, 1.23], [3.76, 9.81, 3.55], [1.54, 11.03, 2.92], [3.99, 2.67, 3.27], [2.32, 3.35, 1.4]], "Si": [[8.19, 1.13, 6.78], [5.75, 10.46, 6.21], [0.05, 11.39, 2.06], [11.81, 11.29, 5.66], [0.42, 7.17, 6.6], [6.2, 0.3, 3.04], [2.54, 9.87, 9.74], [0.41, 10.76, 10.63], [7.44, 9.49, 4.91], [5.73, 2.11, 6.58], [7.05, 4.19, 3.61], [8.17, 4.43, 8.18], [2.48, 6.55, 9.13], [8.21, 10.9, 3.18], [8.87, 6.44, 6.25], [4.87, 8.51, 7.29], [8.98, 8.79, 6.59], [10.61, 4.62, 2.91], [11.92, 9.45, 0.6], [2.05, 1.4, 8.41], [5.91, 6.3, 7.28], [2.53, 8.42, 7.71], [4.54, 11.16, 4.35], [3.72, 0.95, 11.49], [3.45, 6.26, 1.43], [8.89, 4.21, 11.72], [1.62, 0.12, 4.3], [6.35, 10.2, 11.52], [8.75, 11.0, 11.27], [4.07, 5.09, 8.27], [3.79, 2.84, 7.77], [3.76, 11.87, 9.42], [6.23, 0.07, 9.0], [0.09, 6.1, 8.73], [6.11, 4.71, 1.59], [6.27, 7.82, 3.66], [2.71, 3.02, 11.47], [10.87, 7.35, 0.11], [8.08, 9.56, 1.14], [10.96, 3.15, 6.49], [0.86, 2.59, 10.07], [11.29, 9.28, 6.79], [9.41, 5.99, 1.32], [10.38, 11.81, 3.82], [3.86, 7.89, 10.56], [6.83, 6.01, 5.07], [4.59, 3.49, 10.03], [11.86, 1.03, 7.28], [0.94, 2.35, 2.15], [8.9, 2.94, 2.87], [11.6, 1.19, 11.51], [5.62, 2.41, 4.08], [11.01, 5.34, 5.34], [5.63, 0.33, 0.71], [9.48, 1.81, 4.88], [11.09, 3.89, 8.83], [10.42, 7.49, 9.74], [7.28, 7.22, 1.53], [10.92, 9.7, 9.13], [9.76, 0.56, 8.46]]}}, "density": {"method": "It's an input.", "g_per_cm3": 2.1}, "pressure": {"method": "The static pressure at that density, in r²SCAN+rVV10 by our DFT code.", "known_error": "It was within 1.5 GPa of VASP's in 19 films. It depends on the quench, and isn't a prediction of a deposited film's stress.", "gpa": -4.3}, "thermal_conductivity": {"method": "Calculated by the harmonic theory of Allen and Feldman, in r²SCAN+rVV10 without spin, by our plane-wave PAW DFT code. That relaxed the cell's atoms again at its volume, to 0.003 eV/Å, and found its force constants by perturbation theory, at 500 eV and the k-point (¼, ¼, ¼). They were interpolated to 4×4×4 wavevectors. The long-ranged forces of the Born charges are left out in this cell, where the filled and empty levels at that k-point, which may be a defect's, lie within 0.5 eV, and the levels there are smeared by 0.05 eV. A mode's diffusivity sums its couplings to the others by the heat flux, and we gave that sum's delta function a Gaussian's standard deviation of 1.3 meV, which is four spacings of the lower half of the modes. The modes have Bose–Einstein statistics, and the structure is frozen at every temperature. Anharmonicity, the long free paths of sound waves, any electrons' heat and a film's interfaces are left out.", "known_error": "It failed its check, and can read far too low. For 17 films of silicon nitride, silicon and carbon at room temperature, it gave a median 0.7 of the measured value, and 0.4 to 1.0 for eight in ten. It told them apart no better than one constant does. Hydrogenated silicon came out at a third of the measured value, and a bulk diamond-like carbon at under a tenth. Three carbon films read 0.8 to 1.5 at room temperature, and 0.4 to 0.9 at 100 K.", "cautions": ["Some of these results are doubtful; see the notes after them."], "at_300_k_w_per_m_k": 0.692, "along_x_y_and_z_at_300_k_w_per_m_k": [0.711, 0.821, 0.544], "by_temperature_w_per_m_k": {"100 K": 0.386, "150 K": 0.525, "200 K": 0.608, "250 K": 0.659, "300 K": 0.692, "400 K": 0.73, "500 K": 0.75, "600 K": 0.762}, "notes_on_the_results": {"cautions": ["In this cell, halving or doubling the Gaussian changes the value at 100 K by 15%."]}}, "notes_on_the_results": {"remarks": ["The cells that count have small voids, as 2% of their volume lies over 2.5 Å from any atom."]}, "run_times": ["r²SCAN+rVV10 relaxation, perturbation theory and Allen–Feldman sums in our DFT code (100 atoms): 543 s on 16 vCPUs (AMD EPYC)."]}